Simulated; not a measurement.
{"formula": "Y6SeO12", "space_group": "R-3", "property": "point defect", "of": {"defect": "Cl on O's site", "site": ["O", "18f", 0.0436, 0.1772, 0.8925]}, "method": {"name": "r²SCAN supercell at one k-point, searched from several starting structures in PBEsol, corrected for its size, and set against HSE06's band edges", "program": "VASP 6.6.1, with our DFT code for the band edges and the permittivity, and pydefect 0.10.1 for the correction"}, "notes": ["Charges from +1 to −1 were calculated, in a supercell of 76 atoms whose images lie 9.7 Å apart. There, at one mean-value k-point, away from Γ, VASP relaxed eleven defect structures with PBEsol, and then, with r²SCAN, the best at each charge that the defect held. A relaxation stops, often at its first step in the second functional, once it is predicted to gain under 4 meV more in the first or 8 meV in the second, and that gain is counted. One that runs out of steps may have up to 50 meV left. The size correction (after Kumagai and Oba) uses a static permittivity of 14.3 to 15.6 by axis. Of two sites it is on the one that is lowest at a charge of +1, by 0.85 eV in PBEsol. Its other charges were started only there, and on another site its levels may differ.", "The remaining notes are on the crystal's structure and ground state.", "The gap in r²SCAN is typically 20 to 30% too narrow, by our tests."], "caution": "Some of these results are doubtful; see the notes after them.", "values": {"host_band_gap_eV": 3.92, "stable_charges": [1, -1], "transition_levels": [{"charges": "+1/-1", "above_valence_band_eV": 2.19, "below_conduction_band_eV": 1.73}], "formation_energy_with_fermi_level_at_valence_band_top_eV": {"+1": 0.64, "0": 3.07, "-1": 5.03}, "formation_energy_with_fermi_level_in_mid_gap_eV": 2.6, "growth_for_these_energies": {"chemical_potentials_from_elements_at_0_K_eV": {"Cl": -1.39, "O": -0.63}, "in_equilibrium_with": ["the phases into which the crystal would decompose, in its place", "solid Y₂O₃ from the Materials Project", "solid Y₂O₂(SeO₄) (structure by analogy)", "solid Y₂(SeO₃)₃ (structure by analogy)", "solid Y₃O₂(SeO₃)₂Cl from the Materials Project"]}, "capture_of_a_carrier": {"charge_before": 0, "captures": "electron", "zero_phonon_line_eV": 1.96, "relaxation_energy_eV": 1.43, "mean_phonon_energy_meV": 53, "huang_rhys_factor": 26.8, "classical_barrier_to_nonradiative_capture_eV": 0.05, "emission_peak_if_radiative_eV": null, "emission_width_at_300_K_eV": null}}, "structure": {"cell": {"a": 9.664, "c": 9.29}, "sites": [["Y", "18f", 0.045, 0.2554, 0.6456], ["Se", "3a", 0, 0, 0], ["O", "18f", 0.0337, 0.2266, 0.4033], ["O", "18f", 0.0436, 0.1772, 0.8925]], "relaxed_in": "r²SCAN", "starting_structure": "a guess, made by putting other elements into another crystal's structure, and relaxing or resizing it with learned potentials"}, "ground_state": {"method": "r²SCAN", "program": "our DFT code", "energy_above_hull_meV_per_atom": 8, "magnetic_order": "none"}, "notes_on_the_results": {"notes": ["Aligned by the mean electrostatic potential, HSE06's valence-band top lies 0.77 eV below r²SCAN's, and its conduction-band bottom 0.42 eV above r²SCAN's, whose gap is 2.72 eV with the supercell's settings. Unless it is said below, a deep level stays put while those edges move, so its depth changes by that edge's shift.", "The level (+1/−1) takes more than one electron at once (negative U), and there the charge 0 lies 0.24 eV higher.", "At a charge of +1, it has 1 Se at 2.38 Å, 3 Y at 2.56 to 2.76 Å and 5 O at 2.74 to 2.89 Å, where O had 1 Se at 1.84 Å, 3 Y at 2.41 to 2.61 Å and 5 O at 2.53 to 2.97 Å. At a charge of −1, it has 1 Se at 2.50 Å, 3 Y at 2.51 to 2.73 Å and 6 O at 2.79 to 3.05 Å, where O had 1 Se at 1.84 Å, 3 Y at 2.41 to 2.61 Å and 5 O at 2.53 to 2.97 Å, and lies 0.3 Å off the site.", "By these energies the crystal can't form from O₂ at 1000 K and 1 bar (−1.10 eV for O), so, of the growths that its competing phases allow, the one that needs the least of that gas is taken, whether or not it is the best. These energies put the crystal 8 meV per atom above its competing phases of other formulas, which is within the functional's error, so it is taken as level with them, which narrows the chemical potentials' range or fixes them.", "At a charge of 0 the defect can capture an electron from the conduction-band bottom, which frees 1.96 eV. The atoms then move, by 4.0 amu^½ Å in mass-weighted distance, and give 1.43 eV to phonons, so the emission peaks at 0.54 eV. Of that relaxation, 0.30 eV is the correction for the cell's size, mostly for the ions' polarisation beyond it. The motion and its forces are only those within the cell. By the forces that set off that motion, the phonons' mean energy is 53 meV, and so the Huang–Rhys factor is 27. That makes the band 0.65 eV wide at half its height in the cold, and 0.74 eV at 300 K. The two states' parabolas cross 0.05 eV up, which is the classical barrier to capture without light. Any error in HSE06's gap passes into these energies. This capture is at the level (0/−1), 1.95 eV above the valence-band top and 1.96 eV below the conduction-band bottom. That isn't among the levels above, since the state at a charge of 0 misses being stable by 0.24 eV where it comes nearest. In that state, with one unpaired electron and 82% of the atoms' spin on one Se and four O, it has 1 Se at 2.47 Å, 3 Y at 2.51 to 2.73 Å and 5 O at 2.78 to 2.97 Å, where O had 1 Se at 1.84 Å, 3 Y at 2.41 to 2.61 Å and 4 O at 2.53 to 2.97 Å, and lies 0.3 Å off the site. Stiff modes rule the phonons' mean energy, so the Huang–Rhys factor is a lower bound. By these energies so much of what the capture frees goes to phonons that it would hardly give light, so its peak and width are only for information. The electron is taken from its band's edge, though by this method it first traps itself in this crystal, by perhaps 1.00 eV, which would lower the zero-phonon line by as much. In our tests in GaN, this method's emission peaks were 0.15 to 0.9 eV too low.", "Only the nearest neighbours are listed, so longer bonds may be left out. HSE06 often makes so wide a gap too narrow, by a few tenths of an eV or, in the widest, by over 2 eV, so levels may lie further from one edge or both than is given, and one just inside the true gap may be missed. The edges' error also passes into the formation energies of charged states, and of those with a shallow or localised carrier."], "on_the_method": {"known_error": "Twenty donors' levels were 0.15 eV from measured ones on average, but the seven deeper than 0.1 eV were 0.4 off and the worst 1.4; formation energies were 0.5 eV off for Schottky and Frenkel pairs, nearly all in halides, and a like calculation of neutral oxygen vacancies was 0.8 eV off."}}, "run_times": {"this_property": ["Our DFT code, r²SCAN single point (19 atoms, 54 k-points): 7 s on 4 vCPUs (Intel Xeon).", "Our DFT code, HSE06 single point with band energies (19 atoms, 54 k-points, bands at 1 k-point): 68 s on 16 vCPUs (Intel Xeon).", "Our DFT code, r²SCAN single point with band energies (19 atoms, 100 k-points, bands at 4 k-points): 12 s on 4 vCPUs (Intel Xeon).", "Our DFT code, r²SCAN DFPT Γ-point phonons, permittivity and Born charges with their ground state (19 atoms, 81 k-points, further k-points of its own for the field's response): 54 s on 16 vCPUs (AMD EPYC).", "pydefect, finite-size charge corrections, 12 runs: 3 to 5 s each on 4 vCPUs (AMD EPYC), summing to 42 s.", "Its runs, timed or not, include those on the perfect crystal, and any on an element, but not those behind its hull of competing phases."]}}